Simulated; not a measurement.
{"formula": "HfTiCo2Cu2Al2", "space_group": "P-4m2", "property": "Bader charges", "method": {"name": "r²SCAN, with Bader's analysis of the density", "program": "our DFT code", "known_error": "In our tests on over 100 crystals, our DFT code's and VASP's mean charges of an element differed by 0.01 e in the median, and by about 0.3 e at most, in perchlorates, where our DFT code's match a calculation with all the electrons."}, "notes": ["Sites are numbered by element in the order of the structure's list, and are given only where an element's atoms differ by 0.05 e or more.", "A range is over the atoms of one site, which the magnetic order or its distortion makes unlike.", "A Bader charge is not an oxidation state: in a salt it's usually smaller, and in an alloy it also counts how the atoms share the space.", "Our own script averages the atoms' charges, and gives any maximum of the density on a bond between two like atoms of a non-metal or metalloid to those atoms.", "Electrons between the atoms, as in an electride, count as an atom's unless the density has a maximum there.", "The values leave out spin–orbit coupling.", "The remaining notes are on the crystal's structure and ground state.", "r²SCAN puts the magnetic metals Cr, Fe and Co too low in energy beside many of their compounds, so one that has been made can seem unstable, most of all where that element is among its competing phases.", "r²SCAN can give a metal moments that are too large, or that the real one lacks, and can choose the wrong order."], "structure": {"cell": {"a": 4.245, "c": 6.052}, "sites": [["Hf", "1a", 0, 0, 0], ["Ti", "1c", 0.5, 0.5, 0.5], ["Co", "2g", 0, 0.5, 0.2633], ["Cu", "2g", 0, 0.5, 0.7372], ["Al", "1b", 0.5, 0.5, 0], ["Al", "1d", 0, 0, 0.5]], "relaxed_in": "r²SCAN", "starting_structure": "a calculated one from the Open Quantum Materials Database"}, "values": {"mean_charges_e": {"Hf": 1.44, "Ti": 1.34, "Co": -1.45, "Cu": -1.22, "Al": 1.28}, "charges_of_unlike_sites_e": {"Al1": {"from": 1.04, "to": 1.12}, "Al2": 1.48}, "mean_basin_volumes_Å3": {"Hf": 13.2, "Ti": 9.9, "Co": 17.7, "Cu": 16.5, "Al": 8.8}}, "ground_state": {"method": "r²SCAN", "program": "our DFT code", "energy_above_hull_meV_per_atom": 77, "magnetic_order": "antiferromagnetic"}, "run_times": {"this_property": ["Our DFT code, r²SCAN single point with Bader charges (32 atoms, 200 k-points, spin-polarised): 2.4 min on 16 vCPUs (AMD EPYC)."]}}